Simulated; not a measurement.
{"material": "ZrO2 with Ca on 3.12% of the cation sites and compensating vacancies on 1.56% of the O sites, as a (001) film at -3% biaxial strain", "wanted": "its permittivity, stiffness and piezoelectric constants", "series": ["Fluorite oxides with 1 Ca on cation sites and 1 anion vacancy, in a cell of 32 formula units, as a (001) film at -3% strain: the host changes", "ZrO2 with 1 X on cation sites and 1 anion vacancy, in a cell of 32 formula units, as a (001) film at -3% strain: the element X changes", "ZrO2 with 1 Ca on cation sites and 1 anion vacancy, in a cell of 32 formula units, as a (001) film: the strain changes"], "method": "Plane-wave PAW DFT in our DFT code, at 0 K, in a neutral periodic cell of 32 formula units, Zr31CaO63, with a smooth cutoff centred at 570 eV (510 in HSE06). Structures were searched with the learned potential PET-MAD, and relaxed on the forces of r²SCAN+rVV10. The cations are in one fixed quasi-random arrangement. Vacancies and guest anions are on the lowest sites that a search of each stress-free phase found. The search for the tetragonal phase leans against forms in which Hf and Zr lose their eighth bond, so such a form can lie lower. The film is a bulk cell with no surfaces, whose plane is held at this strain from the same composition's stress-free polar phase (positive is tensile). It can stretch and shear out of that plane. The other phases are clamped to that plane, each in the lowest of the orientations that fit it best. One that wasn't found may last in an orientation that fits less well. Values in r²SCAN, PBEsol and LDA are each relaxed again in that functional, on its own lattice. Gaps are between the last filled and the first empty level on four k-points that include Γ, after a search for lower electronic states, and HSE06's are on the r²SCAN+rVV10 structures. Optical permittivities and Born charges are by perturbation theory, on k-points that our DFT code refines. The ions' harmonic response, the stiffness and the Berry phases are by finite differences on the k-point (¼, ¼, ¼).", "definitions": "Permittivities are relative and at fixed strain, stiffnesses are at fixed field, and piezoelectric constants are the proper ones. All are those of one domain, with no part from moving walls, hopping defects or a change of phase. Axes 1, 2 and 3 are x, y and z, which lie along or near each cell's a, b and c. In the polar phase a is the long axis, and c points along the polarisation as counted from the fluorite structure. The tetragonal phase has a cell like the fluorite's, and its fourfold axis is that of its largest shift, which is usually a. d33f is along the normal of the film, with the plane across it clamped. A mean is a third of the trace. Stiffnesses are the slopes of the stress in the strained state, and C13 is that of σ3. The effective polar frequency is that at which one vibration with all the Born charges' strength would give the ions' part of the permittivity. The shifts are means along axis 3, for a field or a strain along it, and linearity is tested only there. Coordinations are Hoppe's effective ones.", "known_errors": ["Mean errors of r²SCAN+rVV10 against measurements at room temperature, with marks that were set beforehand: monoclinic and polar fluorites' static permittivity, 17% on 4 values (mark 25%); bulk yttria-stabilised zirconia's static permittivity, 21% on 4 values (mark 20%) and 44% on 1 change with doping, which misses; doped tetragonal and cubic films' static permittivity, 41% on 6 values (mark 25%), which misses; yttria-stabilised zirconia's optical permittivity, 9% on 1 value (mark 10%).", "For HfO2 and its alloys alone, the sizes were off by these amounts: static permittivity −31 to +145% (8 values).", "For ZrO2 and its alloys alone, the sizes were off by these amounts: static permittivity −11 to +27% (6 values); optical permittivity +9% (1 value).", "Laboratories differ by up to about half on these permittivities. Stiffnesses, piezoelectric constants, strained films and uncompensated vacancies weren't checked against measurements.", "Against denser k-meshes, in one or two doped cells, the semilocal permittivities, stiffnesses and e33 moved by 0.2% at most, and the shears' e by under 2%, but the one k-point splits tetragonal HfO2's two equal principal values by up to 6%.", "In 16 polar cells VASP, along our DFT code's patterns of shifts, differed on average by 2.9% in the ions' part of ε33, 3.7% in e33 and 0.6% in C33.", "In 3 doped hafnias, the standard deviation between two or three quasi-random arrangements was 0 to 2% in the monoclinic phase's mean static permittivity, 1 to 5% in the polar one's, 18 to 39% in the tetragonal one's and 7 to 43% in e33.", "In 5 doped zirconias, the standard deviation between two or three quasi-random arrangements was 0 to 1% in the monoclinic phase's mean static permittivity, 1 to 10% in the polar one's, 2 to 7% in the tetragonal one's and 3 to 32% in e33."], "doubts": ["Some of these results are doubtful; see the notes after them."], "phases": {"polar orthorhombic (Pca2₁)": {"mean_static_permittivity": {"r²SCAN+rVV10": 23.2, "r²SCAN": 23.6, "PBEsol": 24.4, "LDA": 23.8}, "static_permittivity_normal_to_the_film": {"r²SCAN+rVV10": 27.3, "r²SCAN": 27.6, "PBEsol": 28.2, "LDA": 28.4}, "static_permittivity_11_22_33": {"r²SCAN+rVV10": [19.4, 22.9, 27.3], "r²SCAN": [19.9, 23.4, 27.6], "PBEsol": [20.5, 24.6, 28.2], "LDA": [19.6, 23.6, 28.4]}, "mean_optical_permittivity": {"r²SCAN+rVV10": 5.01, "r²SCAN": 4.98, "PBEsol": 5.46, "LDA": 5.44}, "e33_C_per_m2": {"r²SCAN+rVV10": -0.54, "r²SCAN": -0.25, "PBEsol": -0.43, "LDA": -0.78}, "e31_C_per_m2": {"r²SCAN+rVV10": -0.23, "r²SCAN": -0.3, "PBEsol": -0.13, "LDA": 0.31}, "e32_C_per_m2": {"r²SCAN+rVV10": -2.27, "r²SCAN": -2.12, "PBEsol": -2.12, "LDA": -2.35}, "e15_C_per_m2": {"r²SCAN+rVV10": 0.06, "r²SCAN": 0.04, "PBEsol": 0.07, "LDA": 0.16}, "e24_C_per_m2": {"r²SCAN+rVV10": 0.85, "r²SCAN": 0.86, "PBEsol": 0.91, "LDA": 0.98}, "d33f_pm_per_V": {"r²SCAN+rVV10": -1.31, "r²SCAN": -0.6, "PBEsol": -1.06, "LDA": -1.84}, "C11_C22_C33_GPa": {"r²SCAN+rVV10": [444, 367, 411], "r²SCAN": [436, 373, 413], "PBEsol": [428, 359, 401], "LDA": [445, 373, 424]}, "C23_C13_C12_GPa": {"r²SCAN+rVV10": [155, 147, 217], "r²SCAN": [156, 142, 210], "PBEsol": [154, 146, 212], "LDA": [161, 163, 235]}, "C44_C55_C66_GPa": {"r²SCAN+rVV10": [88, 95, 138], "r²SCAN": [87, 92, 135], "PBEsol": [81, 89, 131], "LDA": [84, 94, 136]}, "gap_eV": {"r²SCAN+rVV10": 3.93, "r²SCAN": 4.0, "PBEsol": 3.52, "LDA": 3.5, "HSE06": 5.08}, "lattice_constants_A": {"r²SCAN+rVV10": [5.115, 4.913, 5.211], "r²SCAN": [5.129, 4.924, 5.222], "PBEsol": [5.101, 4.903, 5.201], "LDA": [5.058, 4.869, 5.165]}, "what_explains_them_in_r²SCAN+rVV10": {"angles_deg": [89.9, 90.1, 90.0], "volume_per_cation_site_A3": 32.74, "density_g_per_cm3": 6.144, "by_element": {"Ca": {"coordination": 5.8, "bond_A": 2.27, "bader_charge_e": 1.57, "mean_born_charge_e": 2.58, "shift_against_O_pm_per_MV_per_cm": 1.17, "shift_against_O_pm_per_percent_of_strain": -1.35}, "Zr": {"coordination": 6.7, "bond_A": 2.12, "bader_charge_e": 2.68, "mean_born_charge_e": 5.35, "shift_against_O_pm_per_MV_per_cm": 0.92, "shift_against_O_pm_per_percent_of_strain": -0.65}, "O": {"coordination": 3.4, "bond_A": 2.12, "bader_charge_e": -1.34, "mean_born_charge_e": -2.67}}, "mean_stress_in_the_plane_GPa": -14.5, "anions'_mean_polar_shift_A": 0.299, "vacancies'_and_guest_anions'_sites": [{"what": "anion vacancy", "bonded_sites": ["Ca", "Zr", "Zr"], "nearest_dopant_A": 2.0}], "effective_polar_frequency_per_cm": 324, "ions'_part_of_the_permittivity_33": {"linear": 22.4, "between fields of ±1 MV/cm": 22.4}, "with_the_ions_clamped": {"e33_C_per_m2": 0.67, "C33_GPa": 438}, "ions'_part_of_e33_C_per_m2": {"linear": -1.21, "between strains of ±0.5%": -1.21}}}, "tetragonal (P4₂/nmc)": {"orientation": "It has its fourfold axis along the film's normal.", "mean_static_permittivity": {"r²SCAN+rVV10": 36.9, "r²SCAN": 41.5, "PBEsol": 39.2, "LDA": 32.7}, "static_permittivity_normal_to_the_film": {"r²SCAN+rVV10": 19.0, "r²SCAN": 18.9, "PBEsol": 20.5, "LDA": 20.9}, "static_permittivity's_principal_values": {"r²SCAN+rVV10": [19.0, 41.2, 50.5], "r²SCAN": [18.9, 46.4, 59.1], "PBEsol": [20.5, 43.8, 53.4], "LDA": [20.9, 35.9, 41.3]}, "mean_optical_permittivity": {"r²SCAN+rVV10": 5.04, "r²SCAN": 5.01, "PBEsol": 5.51, "LDA": 5.52}, "gap_eV": {"r²SCAN+rVV10": 4.26, "r²SCAN": 4.3, "PBEsol": 3.82, "LDA": 3.79, "HSE06": 5.4}, "lattice_constants_A": {"r²SCAN+rVV10": [5.115, 4.913, 5.237], "r²SCAN": [5.129, 4.924, 5.262], "PBEsol": [5.101, 4.903, 5.215], "LDA": [5.058, 4.869, 5.148]}, "share_of_Hf_and_Zr_with_eight_bonds_of_those_that_vacancies_allow": {"r²SCAN+rVV10": 1.0, "r²SCAN": 1.0, "PBEsol": 1.0, "LDA": 1.0}, "what_explains_them_in_r²SCAN+rVV10": {"angles_deg": [90.1, 89.9, 90.0], "volume_per_cation_site_A3": 32.9, "density_g_per_cm3": 6.113, "by_element": {"Ca": {"coordination": 6.7, "bond_A": 2.293, "bader_charge_e": 1.57, "mean_born_charge_e": 2.55, "shift_against_O_pm_per_MV_per_cm": 0.49}, "Zr": {"coordination": 6.6, "bond_A": 2.138, "bader_charge_e": 2.69, "mean_born_charge_e": 5.43, "shift_against_O_pm_per_MV_per_cm": 0.52}, "O": {"coordination": 3.4, "bond_A": 2.141, "bader_charge_e": -1.35, "mean_born_charge_e": -2.71}}, "mean_stress_in_the_plane_GPa": -8.7, "anions'_mean_tetragonal_shift_along_a_b_c_A": [0.01, 0.0, 0.25], "vacancies'_and_guest_anions'_sites": [{"what": "anion vacancy", "bonded_sites": ["Ca", "Zr", "Zr", "Zr"], "nearest_dopant_A": 2.1}], "effective_polar_frequency_per_cm": 245, "ions'_part_of_the_permittivity_33": {"linear": 14.2, "between fields of ±1 MV/cm": 14.2}}}, "monoclinic (P2₁/c)": {"orientation": "It has its long axis (when stress-free) along the film's normal and its twofold axis in the film's plane.", "mean_static_permittivity": {"r²SCAN+rVV10": 18.3, "r²SCAN": 18.6, "PBEsol": 19.1, "LDA": 18.1}, "static_permittivity_normal_to_the_film": {"r²SCAN+rVV10": 16.0, "r²SCAN": 16.1, "PBEsol": 16.4, "LDA": 15.6}, "static_permittivity's_principal_values": {"r²SCAN+rVV10": [15.8, 19.1, 20.2], "r²SCAN": [15.8, 19.6, 20.5], "PBEsol": [16.2, 20.0, 21.1], "LDA": [15.5, 18.8, 20.1]}, "mean_optical_permittivity": {"r²SCAN+rVV10": 4.86, "r²SCAN": 4.82, "PBEsol": 5.28, "LDA": 5.28}, "gap_eV": {"r²SCAN+rVV10": 4.1, "r²SCAN": 4.19, "PBEsol": 3.65, "LDA": 3.62, "HSE06": 5.24}, "lattice_constants_A": {"r²SCAN+rVV10": [5.115, 4.913, 5.418], "r²SCAN": [5.129, 4.924, 5.457], "PBEsol": [5.101, 4.903, 5.427], "LDA": [5.058, 4.869, 5.376]}, "what_explains_them_in_r²SCAN+rVV10": {"angles_deg": [97.4, 90.0, 90.0], "volume_per_cation_site_A3": 33.75, "density_g_per_cm3": 5.959, "by_element": {"Ca": {"coordination": 5.8, "bond_A": 2.246, "bader_charge_e": 1.56, "mean_born_charge_e": 2.6, "shift_against_O_pm_per_MV_per_cm": 0.5}, "Zr": {"coordination": 6.5, "bond_A": 2.112, "bader_charge_e": 2.67, "mean_born_charge_e": 5.29, "shift_against_O_pm_per_MV_per_cm": 0.45}, "O": {"coordination": 3.3, "bond_A": 2.113, "bader_charge_e": -1.34, "mean_born_charge_e": -2.64}}, "mean_stress_in_the_plane_GPa": -13.9, "vacancies'_and_guest_anions'_sites": [{"what": "anion vacancy", "bonded_sites": ["Ca", "Zr", "Zr"], "nearest_dopant_A": 2.0}], "effective_polar_frequency_per_cm": 372, "ions'_part_of_the_permittivity_33": {"linear": 11.3, "between fields of ±1 MV/cm": 11.3}}}}, "changes": {"from": "ZrO2 with Ca on 3.12% of the cation sites and compensating vacancies on 1.56% of the O sites, as a (001) film at 0% biaxial strain", "the polar phase's static permittivity normal to the film": {"r²SCAN+rVV10": -0.3, "r²SCAN": -0.8, "PBEsol": -0.2, "LDA": 1.6, "methods_agree_on_the_sign": "no"}, "the polar phase's e33, in C/m²": {"r²SCAN+rVV10": 0.95, "r²SCAN": 1.04, "PBEsol": 0.95, "LDA": 0.84, "methods_agree_on_the_sign": "yes"}, "the polar phase's d33 with its plane clamped, in pm/V": {"r²SCAN+rVV10": 2.71, "r²SCAN": 2.84, "PBEsol": 2.78, "LDA": 2.52, "methods_agree_on_the_sign": "yes"}, "the monoclinic phase's static permittivity normal to the film, with its long axis (when stress-free) along the film's normal and its twofold axis in the film's plane": {"r²SCAN+rVV10": -0.4, "r²SCAN": -0.7, "PBEsol": -0.6, "LDA": -0.4, "methods_agree_on_the_sign": "yes"}}, "r²SCAN+rVV10_structure_of_the_polar_phase": {"cell_A": [[10.229, 0.0, 0.0], [0.0, 9.826, 0.0], [-0.027, 0.018, 10.422]], "fractional_positions": {"Ca": "0.9897 0.9963 0.9922", "Zr": "0.9816 0.9891 0.5039; 0.0141 0.7599 0.7527; 0.0144 0.7612 0.2511; 0.9851 0.4851 0.9987; 0.9820 0.4926 0.5025; 0.0158 0.2596 0.7456; 0.0092 0.2647 0.2659; 0.7659 0.9873 0.7491; 0.7686 0.9891 0.2494; 0.7378 0.7630 0.0016; 0.7327 0.7602 0.5005; 0.7661 0.4887 0.7516; 0.7653 0.4924 0.2484; 0.7332 0.2567 0.0025; 0.7304 0.2580 0.5001; 0.4814 0.9877 0.0011; 0.4819 0.9883 0.5007; 0.5169 0.7594 0.7509; 0.5161 0.7612 0.2510; 0.4893 0.4945 0.9988; 0.4827 0.4904 0.4979; 0.5185 0.2586 0.7486; 0.5155 0.2590 0.2502; 0.2638 0.9852 0.7534; 0.2626 0.9872 0.2532; 0.2307 0.7598 0.0018; 0.2318 0.7596 0.5011; 0.2660 0.4930 0.7466; 0.2638 0.4908 0.2439; 0.2515 0.2628 0.9883; 0.2356 0.2586 0.4976", "O": "0.8675 0.8493 0.8718; 0.8780 0.8486 0.6245; 0.8696 0.8525 0.3776; 0.8739 0.8436 0.1306; 0.9368 0.5816 0.8176; 0.8125 0.5866 0.5679; 0.9340 0.5863 0.3188; 0.8134 0.5821 0.0608; 0.8721 0.3437 0.8765; 0.8780 0.3515 0.6248; 0.8662 0.3542 0.3784; 0.8852 0.3523 0.1283; 0.9357 0.0833 0.7870; 0.8078 0.0823 0.5578; 0.9380 0.0858 0.3176; 0.8211 0.0990 0.0799; 0.6177 0.8977 0.8772; 0.6279 0.8968 0.6250; 0.6184 0.8978 0.3755; 0.6287 0.9012 0.1252; 0.6857 0.6620 0.8147; 0.5616 0.6633 0.5639; 0.6846 0.6628 0.3165; 0.5649 0.6650 0.0682; 0.6208 0.3971 0.8738; 0.6293 0.3976 0.6244; 0.6178 0.3979 0.3739; 0.6326 0.3958 0.1244; 0.6837 0.1593 0.8198; 0.5617 0.1614 0.5689; 0.6841 0.1629 0.3167; 0.5584 0.1624 0.0655; 0.3707 0.8498 0.8767; 0.3782 0.8516 0.6270; 0.3691 0.8504 0.3767; 0.3797 0.8525 0.1257; 0.4365 0.5875 0.8152; 0.3135 0.5864 0.5656; 0.4330 0.5856 0.3113; 0.3125 0.5817 0.0621; 0.3745 0.3561 0.8690; 0.3809 0.3509 0.6219; 0.3664 0.3534 0.3703; 0.3860 0.3546 0.1210; 0.4274 0.0923 0.8238; 0.3117 0.0866 0.5699; 0.4327 0.0876 0.3189; 0.2969 0.0852 0.0682; 0.1255 0.8872 0.8709; 0.1280 0.8974 0.6259; 0.1184 0.8969 0.3785; 0.1321 0.8897 0.1309; 0.1833 0.6568 0.8202; 0.0641 0.6618 0.5701; 0.1857 0.6600 0.3200; 0.0696 0.6477 0.0782; 0.1239 0.3947 0.8739; 0.1312 0.3958 0.6234; 0.1181 0.4007 0.3743; 0.1287 0.3580 0.1190; 0.1743 0.1529 0.8327; 0.0623 0.1672 0.5583; 0.1819 0.1622 0.3135"}}, "notes_on_the_results": {"doubts": ["The methods disagree widely on the polar phase's e33, in C/m²: from -0.78 to -0.25."]}, "run_times": ["one phase's search with PET-MAD, and its r²SCAN+rVV10 relaxations in our DFT code, 6 runs (95 atoms): 560 to 1,906 s each on 4 vCPUs (AMD EPYC).", "one phase's r²SCAN+rVV10 relaxations in our DFT code as a clamped film, with starts and steps from PET-MAD, 3 runs (95 atoms): 145 to 497 s each on 8 vCPUs (AMD EPYC).", "r²SCAN+rVV10 relaxations and responses to fields and strains, for 3 phases, in our DFT code (95 atoms): 3,188 s on 16 vCPUs (AMD EPYC).", "the phases relaxed again in r²SCAN, in our DFT code, with steps from PET-MAD (95 atoms): 261 s on 8 vCPUs (AMD EPYC).", "r²SCAN relaxations and responses to fields and strains, for 3 phases, in our DFT code (95 atoms): 1,458 s on 16 vCPUs (AMD EPYC).", "the phases relaxed again in PBEsol, in our DFT code, with steps from PET-MAD (95 atoms): 186 s on 8 vCPUs (AMD EPYC).", "PBEsol relaxations and responses to fields and strains, for 3 phases, in our DFT code (95 atoms): 1,130 s on 16 vCPUs (AMD EPYC).", "the phases relaxed again in LDA, in our DFT code, with steps from PET-MAD (95 atoms): 228 s on 8 vCPUs (AMD EPYC).", "LDA relaxations and responses to fields and strains, for 3 phases, in our DFT code (95 atoms): 972 s on 16 vCPUs (AMD EPYC).", "HSE06 single points in our DFT code, with a search for lower electronic states (95 atoms): 29 s on one H200."]}